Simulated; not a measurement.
{"formula": "K3InNp2O9", "space_group": "P-3m1", "property": "magnetic ordering temperature, exchange couplings and magnons", "method": {"name": "r²SCAN+U (U = 1 eV on Np) fit to collinear orders' energies, with a classical Monte Carlo", "program": "The DFT code and UppASD 6.0.2", "known_error": "Our tests had too few crystals with such spins to give its error."}, "notes": ["The couplings are from the energies of collinear orders, with the relaxed crystal held. 13 runs were made, in cells of up to 30 atoms. The k-meshes have 24 to 64 points.", "The Curie–Weiss temperature is much rougher than an ordering temperature, and can have the wrong sign where couplings compete.", "With the same couplings, quantum spins S would have mean-field and Curie–Weiss temperatures (S + 1)/S times as large as these classical ones.", "With a U the couplings and magnons may still be too strong. Classical spins order too low, which can hide that in the temperature.", "The remaining notes are on the crystal's structure and ground state.", "The ground state's moments on neptunium are the spins alone, without the orbital moments that spin–orbit coupling brings. The real moments on neptunium, and their order, may be quite different, or they may vanish.", "With spin–orbit coupling a gap in r²SCAN+U is usually too narrow, so it needn't be nearer the real one than the gap without.", "r²SCAN+U can choose the wrong magnetic order, or give one to a crystal that really has none."], "structure": {"cell": {"a": 5.935, "c": 7.291}, "sites": [["K", "1a", 0, 0, 0], ["K", "2d", "1/3", "2/3", 0.3405], ["In", "1b", 0, 0, 0.5], ["Np", "2d", "1/3", "2/3", 0.8278], ["O", "3e", 0.5, 0, 0], ["O", "6i", 0.1716, 0.8284, 0.6728]], "relaxed_in": "r²SCAN+U (U = 1 eV on Np)", "starting_structure": "a calculated one from the Alexandria database"}, "values": {"neel_temperature_K": null}, "ground_state": {"method": "r²SCAN+U", "program": "dft", "energy_above_hull_meV_per_atom": 22, "magnetic_order": "antiferromagnetic"}, "notes_on_the_results": {"notes": ["Because of the f moments of Np, none of the figures below is given as a value.", "They are fitted to E = −Σ J e·e over pairs of unit vectors, so a positive J favours parallel spins. There are 6 couplings, out to 8.4 Å, which take in those of longer bonds. Of the couplings, 3 are too small to tell from none, and taken as none. The fit misses the energies by 0.03 meV per spin, where those energies span 21 meV per spin. The spins are Np 1.0 μB, by the orders' net moments. Spin–orbit coupling is left out, and the functional describes the f moments of Np badly, so what follows may be far from the truth.", "The chief couplings in meV, each with the first atom's number of such neighbours and how their spins lie: Np–Np −6.54 (3 at 4.25 Å, opposed), −0.51 (3 at 5.88 Å, opposed), −0.31 (6 at 5.93 Å, parallel).", "All of one atom's couplings add up to: Np +19.3 meV. In such a sum each counts as positive where it favours this order. In the model, parallel spins lie 21 meV per spin above this order, with the structure held.", "In the model this order is stable against every small turn, so no spiral, canting or other order lies lower.", "In a classical Monte Carlo (UppASD) it orders at 40 K, against 75 K in mean field. The Curie–Weiss temperature is −89 K for these classical spins.", "Magnons, by UppASD's linear spin-wave theory without anisotropy: their band is 37 meV wide, and long waves travel at 13 km/s."]}, "run_times": {"this_property": ["r²SCAN+U single point, 6 runs (spin-polarised): from 43 s (15 atoms, 4×4×4 k-mesh) to 2.2 min (30 atoms, 36 k-points) on 4 vCPUs (Intel Xeon), summing to 7.3 min.", "r²SCAN+U single point, 7 runs (30 atoms, 24 k-points, spin-polarised): 22 to 41 s each on 16 vCPUs (Intel Xeon), summing to 3.7 min.", "UppASD, classical Heisenberg Monte Carlo temperature scan with the model's ground state and spin waves (2 spins and 12 couplings per cell, supercells of some thousands of spins): 17 s on 16 vCPUs (AMD EPYC).", "Together these used 93 vCPU-minutes."]}}